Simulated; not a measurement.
{"formula": "Ca3LaIr2", "space_group": "C2/m", "property": "relaxed structure and formation energy", "method": {"name": "r²SCAN", "program": "our DFT code", "known_error": "On alloys and other crystals with few anions or none in our tests, it missed measured formation enthalpies by 0.05 eV per atom and volumes by 1.5% on average. Its competing phases and elements may have used any of our builds. Put on one zero, their energies agreed within 0.13 meV per atom in nine of ten, but about one magnetic run in fifty ended in another state."}, "notes": ["A learned potential took the relaxation's first steps, and DFT finished it. No distortion of lower symmetry was looked for, except any that an order of spins or orbitals brings, so the crystal may be unstable against one.", "The values with spin–orbit coupling rest on a further run, with no atom moved. All the others leave it out. In our tests on six compounds, our DFT code and VASP differed by 0.01 eV per atom on average in the coupling's effect on the formation energy.", "The hull is built from a list of measured and predicted phases of these elements, in the same method. Most of those were relaxed by a learned potential and then loosely by DFT, which in a few left the potential's cell as it was.", "In our tests the cohesive energies of 22 transition metals missed by 0.4 eV per atom on average, and a compound carries its elements' errors in proportion.", "The states at the Fermi level are averaged over about 0.1 eV.", "A label such as Ca1 counts that element's sites, in the structure's order.", "The formation energy is relative to fcc Ca, double hcp La and fcc Ir.", "Our list of phases has no other structure of this formula, so none was compared."], "structure": {"cell": {"a": 19.922, "b": 4.148, "c": 8.268, "beta": 111.79}, "sites": [["Ca", "4i", 0.0251, 0, 0.3332], ["Ca", "4i", 0.3217, 0, 0.5622], ["Ca", "4i", 0.3993, 0, 0.9933], ["La", "4i", 0.1891, 0, 0.798], ["Ir", "4i", 0.203, 0, 0.2012], ["Ir", "4i", 0.4289, 0, 0.3815]], "relaxed_in": "r²SCAN", "before_relaxation": {"source": "a calculated one from the Alexandria database", "space_group": "C2/m", "cell": {"a": 20.011, "b": 4.161, "c": 8.293, "beta": 111.66}, "sites": [["Ca", "4i", 0.0255, 0, 0.3336], ["Ca", "4i", 0.3215, 0, 0.5613], ["Ca", "4i", 0.4004, 0, 0.9939], ["La", "4i", 0.1894, 0, 0.801], ["Ir", "4i", 0.2026, 0, 0.1991], ["Ir", "4i", 0.4277, 0, 0.3793]]}}, "values": {"formation_energy_eV_per_atom": -0.454, "energy_above_hull_meV_per_atom": 31, "cohesive_energy_eV_per_atom": 4.53, "band_gap_eV": 0.0, "states_at_fermi_level_per_eV_per_atom": 0.52, "unenhanced_sommerfeld_coefficient_mJ_per_K2_per_mol_of_atoms": 1.23, "density_g_per_cm3": 6.74, "volume_Å3_per_atom": 26.44, "magnetic_order": "none", "formation_energy_with_spin_orbit_eV_per_atom": -0.425, "band_gap_with_spin_orbit_eV": 0.0, "states_at_fermi_level_with_spin_orbit_per_eV_per_atom": 0.54, "dimensions_of_bonding": 3, "is_polar": false, "nearest_neighbours_Å": {"Ir–Ir": 2.78, "Ca–Ir": 2.93, "La–Ir": 2.99}, "neighbours": {"Ca1": "4 Ir (2 at 2.95 and 2 at 3.02 Å) and 5 Ca (1 at 3.26, 2 at 3.52 and 2 at 3.64 Å)", "Ca2": "4 Ir (2 at 3.01, 1 at 3.03 and 1 at 3.04 Å), 5 Ca (1 at 3.32, 2 at 3.37 and 2 at 3.52 Å) and 2 La at 3.57 Å", "Ca3": "3 Ir (2 at 2.93 and 1 at 3.04 Å), 3 Ca (1 at 3.32 and 2 at 3.64 Å) and 2 La at 3.55 Å", "La": "5 Ir (2 at 2.99, 2 at 3.07 and 1 at 3.24 Å), 8 Ca at 3.55 to 4.01 Å and 2 La at 3.92 Å", "Ir1": "5 Ca (2 at 2.93, 2 at 3.01 and 1 at 3.04 Å) and 3 La (2 at 2.99 and 1 at 3.24 Å)", "Ir2": "1 Ir at 2.78 Å, 6 Ca at 2.95 to 3.04 Å and 2 La at 3.07 Å"}, "lowest_mixture_of_other_formulas": [{"formula": "Ca3Ir", "space_group": "Pnma", "share_of_atoms": 0.667, "formation_energy_eV_per_atom": -0.327, "structure_is_from": "Alexandria"}, {"formula": "LaIr", "space_group": "P6_3/mmc", "share_of_atoms": 0.333, "formation_energy_eV_per_atom": -0.8, "structure_is_from": "Alexandria"}], "energy_above_that_mixture_meV_per_atom": 31}, "notes_on_the_results": {"notes": ["The relaxed crystal is itself among the listed phases, one from Alexandria.", "No lower state came from starting with parallel spins."]}, "run_times": {"relaxation_and_ground_state": ["The learned potential PET-MAD, first guess at the structure, which DFT may not use (12 atoms): 14 s on 4 vCPUs (AMD EPYC).", "Our DFT code, r²SCAN single point, 2 runs (12 atoms): 19 s (135 k-points, light settings) and 47 s (36 k-points, spin-polarised) on 4 vCPUs (AMD EPYC).", "Our DFT code, r²SCAN single point, 3 runs (12 atoms): from 16 s (135 k-points, spin-polarised, light settings) to 18 s (288 k-points) on 16 vCPUs (AMD EPYC), summing to 51 s.", "Our DFT code, r²SCAN relaxation (12 atoms, 135 k-points, 6 steps): 21 s on 16 vCPUs (AMD EPYC).", "Our DFT code, r²SCAN single point with band energies (12 atoms, 160 k-points, bands at 225 k-points): 20 s on 16 vCPUs (AMD EPYC).", "Our DFT code, r²SCAN single point with density of states (12 atoms, 80 k-points, 640-point k-mesh for the density of states): 23 s on 16 vCPUs (AMD EPYC).", "Our DFT code, r²SCAN+SOC single point with density of states (12 atoms, 80 k-points, 640-point k-mesh for the density of states): 88 s on 16 vCPUs (AMD EPYC).", "Together these used 59 vCPU-minutes."]}}